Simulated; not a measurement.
{"reaction": "RhI3 + NH3 → RhI2(NH2) + HI", "what": "Exchange of I in rhodium triiodide with NH3, in the gas", "ligands": {"NH2": "amido"}, "about": "Each species is calculated as one uncharged molecule in vacuum, in its lowest form found, whatever its form in a real solid, liquid or vapour. Molecules are chosen to fill series, and some have never been made.", "series": ["Exchange of I in MI3 with NH3, in the gas", "Exchange of X in RhX3 with NH3, in the gas", "Exchange of I in RhI3 with a co-reactant, in the gas"], "method": {"program": "The DFT code, in Gaussian basis sets, with all electrons and scalar relativity (X2C).", "structures": "Shapes, conformers and spins were searched with the learned potential OrbMol-v2. The lowest few of each spin were then relaxed in PBE0-D3(BJ), which also gave the harmonic vibrations. That used x2c-TZVPPall on C and H, and the energies' basis on other atoms.", "energies": "Single points on those structures, each with a search for lower electronic states, in x2c-TZVPPall (quadruple zeta from K on) with added diffuse functions, and with no counterpoise correction. Open shells are unrestricted, and so is a singlet where that lowers it. Each species has the spin that is lowest in ωB97M-V, which is the main method. ωB97M(2) is a double hybrid. Its second-order term can fail badly for a partly filled d shell, above all in the first row.", "CCSD(T)": "On restricted Hartree–Fock orbitals, in x2c-TZVPPall, plus MP2's change on going to x2c-QZVPPall with added diffuse functions. Hf to Hg instead have cc-pwCVTZ-PP and cc-pwCVQZ-PP, with core potentials. The valence is correlated, with any shells just under it, and the rest is frozen. It isn't extrapolated to a complete basis.", "thermal_terms": "An ideal gas at 1 bar, of rigid rotors with PBE0-D3(BJ)'s unscaled harmonic vibrations. The entropy of modes under about 100 cm⁻¹ is damped by Grimme's formula. Only one conformer counts, so entropies and free energies of floppy molecules are rough. All the methods share these terms, and the spin–orbit shift.", "charges_and_bond_orders": "Intrinsic charges and spin populations come from the DFT code's own form of intrinsic atomic orbitals, and bond orders are Wiberg–Mayer indices in similar orbitals.", "spin_orbit_coupling": "Its shift is that of self-consistent two-component PBE0, in a triple-zeta basis with spin–orbit core potentials on heavy atoms. A light degenerate radical has its first-order lowering instead, and a free F, Cl or Br atom has its hydride's shift plus that lowering (an atom's from the DFT code's built-in PBE atom)."}, "check_against_measurements": "This reaction counts as unchecked, as the check had too few cases like it. On 30 measured exchange enthalpies (nearly all the mean, per ligand, of replacing all of a centre's halides, methyls or hydrides with HF or water), ωB97M-V is off by a mean of 5 kJ/mol (11%), and passes the marks that were set beforehand.", "check_of_the_search": "Of 139 random reactions that were searched again, with 2.5 times the effort and other random starts, 0 of 263 species and 2 of 32 saddles came out over 4 kJ/mol lower. The largest fall in a barrier was 41 kJ/mol (13%). The reaction enthalpies moved by a mean of 0.1 kJ/mol (0.04%). That leaves out 1 whose repeat hadn't ended.", "doubts": ["Some of these results are doubtful; see the notes after them."], "products_less_reactants": {"enthalpy_at_298_K_kJ_per_mol": {"ωB97M-V": 86.3, "PBE0-D3(BJ)": 81.3, "r²SCAN-D4": 74.8, "ωB97M(2)": 93.4, "CCSD(T)": 81.6}, "agreement": "The 5 values agree on its sign. They span 19 kJ/mol, or 21% of ωB97M-V's.", "its_parts_kJ_per_mol": {"ωB97M-V electronic energy": 98.7, "spin–orbit shift": -0.3, "PBE0-D3(BJ) zero-point energy": -10.7, "heating to 298 K": -1.4}, "PBE0-D3(BJ)_entropy_at_298_K_J_per_mol_K": 4, "ωB97M-V_Gibbs_energy_at_1_bar_kJ_per_mol": {"298 K": 85, "500 K": 83, "700 K": 80}, "D3(BJ)_dispersion's_part_of_PBE0's_value_kJ_per_mol": 5.1}, "barrier": {"path": "One step, in the reactant's spin, in which one molecule of the co-reactant binds to the centre, and passes a hydrogen to the leaving ligand's donor atom. No other mechanism was searched, and one may be faster. Any complex of the two reactants isn't calculated here. Where a Lewis acid meets a base such as NH3 or H2O, the barrier from their complex can be higher by 100 kJ/mol or more.", "search": "It's the lowest found in 16 tries with the learned potential OrbMol-v2, refined in PBE0-D3(BJ). It was followed downhill to both sides in PBE0-D3(BJ) too.", "check_against_measurements": "This kind of step is unchecked, as the check had no such case. A check on 9 measured activation energies (of β-hydride elimination from alkyls of B, Al and Ga, and of the decay of SiH4, Si2H6 and GeH4) missed its marks, as only 5 gave a saddle in PBE0. With ωB97M-V added for such saddles, 9 of the same cases give one, and ωB97M-V is off by a mean of 10 kJ/mol (6.3%), and most on Si2H6, whose saddle lies under its products. Its changes between like molecules are 83% off, and too few are clear for a verdict.", "notes": ["In enthalpy the saddle lies below the separate products, so parting those takes more than this barrier."], "from_the_separate_reactants_to_the_saddle_without_tunnelling": {"enthalpy_at_298_K_kJ_per_mol": {"ωB97M-V": 58.4, "PBE0-D3(BJ)": 59.7, "r²SCAN-D4": 59.3, "ωB97M(2)": 63.6, "CCSD(T)": 58.2}, "agreement": "The 5 values agree on its sign. They span 5 kJ/mol, or 9% of ωB97M-V's.", "its_parts_kJ_per_mol": {"ωB97M-V electronic energy": 68.0, "spin–orbit shift": 1.0, "PBE0-D3(BJ) zero-point energy": -6.9, "heating to 298 K": -3.8}, "PBE0-D3(BJ)_entropy_at_298_K_J_per_mol_K": -137, "ωB97M-V_Gibbs_energy_at_1_bar_kJ_per_mol": {"298 K": 99, "500 K": 127, "700 K": 154}, "D3(BJ)_dispersion's_part_of_PBE0's_value_kJ_per_mol": -11.0}, "saddle_in_PBE0-D3(BJ)": {"imaginary_wavenumber_cm⁻¹": 396, "breaking": [{"bond": "N–H", "length_Å": 2.05, "order": 0.08}, {"bond": "Rh–I", "length_Å": 2.746, "order": 0.3}], "forming": [{"bond": "I–H", "length_Å": 1.647, "order": 0.88}, {"bond": "Rh–N", "length_Å": 1.942, "order": 0.91}], "moving_hydrogen's_intrinsic_charge_e": 0.12, "centre's_intrinsic_charge_e": 0.47, "atoms_Å": "Rh 0.000 0.000 0.000; I -0.279 -2.061 1.420; I -2.449 0.204 -0.492; I 0.894 2.156 -1.446; N 0.299 1.224 1.479; H 1.242 2.452 0.136; H -0.494 1.861 1.543; H 0.274 0.690 2.345"}}, "rates": {"method": "Transition-state theory for this one path, with no tunnelling or recrossing, for a free precursor molecule in 100 Pa of the co-reactant. It's capped where the step or its reverse would outrun the collisions of hard spheres 5 Å across. Where the two bind by over about 90 kJ/mol, most of the precursor can be held as their complex, and reacts more slowly than this. It's the forward rate alone, in the high-pressure limit, so a small molecule at a reactor's pressure can be far slower, and a surface far faster. The rates aren't checked against measurements, and an error of 10 kJ/mol changes one 8-fold at 300 °C. The methods share their entropies, whose error can be tenfold too, and isn't in the spread.", "200 °C": {"log10_of_the_rate_per_s": {"ωB97M-V": -3.6, "PBE0-D3(BJ)": -3.8, "r²SCAN-D4": -3.7, "ωB97M(2)": -4.2, "CCSD(T)": -3.6}, "spread_across_methods_in_powers_of_ten": 0.6, "in_ωB97M-V": {"set_by": "the saddle", "ΔH_kJ_per_mol": 59, "log10_of_the_prefactor_of_exp(−ΔH/RT)_per_s": 2.9}}, "300 °C": {"log10_of_the_rate_per_s": {"ωB97M-V": -2.4, "PBE0-D3(BJ)": -2.5, "r²SCAN-D4": -2.5, "ωB97M(2)": -2.9, "CCSD(T)": -2.4}, "spread_across_methods_in_powers_of_ten": 0.5, "in_ωB97M-V": {"set_by": "the saddle", "ΔH_kJ_per_mol": 61, "log10_of_the_prefactor_of_exp(−ΔH/RT)_per_s": 3.1}}, "400 °C": {"log10_of_the_rate_per_s": {"ωB97M-V": -1.5, "PBE0-D3(BJ)": -1.7, "r²SCAN-D4": -1.6, "ωB97M(2)": -2.0, "CCSD(T)": -1.5}, "spread_across_methods_in_powers_of_ten": 0.4, "in_ωB97M-V": {"set_by": "the saddle", "ΔH_kJ_per_mol": 62, "log10_of_the_prefactor_of_exp(−ΔH/RT)_per_s": 3.2}}}, "species": [{"species": "RhI3", "name": "rhodium triiodide", "formula": "I3Rh", "spin": "singlet", "spins_tried": ["singlet", "triplet", "quintet"], "electronic_energies_of_other_low_spins_over_this_one_kJ_per_mol": {"triplet": {"ωB97M-V": 32.4, "PBE0-D3(BJ)": 11.5, "r²SCAN-D4": 0.3, "ωB97M(2)": 37.9}, "quintet": {"ωB97M-V": 56.3, "PBE0-D3(BJ)": 27.5, "r²SCAN-D4": 8.3, "ωB97M(2)": 59.8}}, "starts_relaxed": {"by the learned potential": 54, "by DFT, until clearly higher": 15}, "in_PBE0-D3(BJ)": {"bonds_to_the_centre": [{"ligand": "I", "count": 3, "distances_Å": {"Rh–I": 2.46}, "bond_order": 0.93, "relaxed_force_constant_N_per_m": 204, "ligand's_intrinsic_charge_e": -0.11}], "angles_degrees": {"I–Rh–I": [102]}, "centre's_charge_e": {"intrinsic": 0.32, "Bader": 0.25}, "dipole_moment_D": 1.09, "highest_filled_level_eV": -7.19, "orbital_gap_eV": 2.91, "zero_point_energy_kJ_per_mol": 5.4, "entropy_at_298_K_J_per_mol_K": 381, "strongest_harmonic_infrared_bands_[cm⁻¹,km/mol]": [[226, 2], [256, 15]], "atoms_Å": "Rh 0.000 0.000 0.000; I 0.325 -2.290 -0.839; I -2.269 0.502 -0.807; I 1.379 1.299 -1.570"}}, {"species": "NH3", "name": "ammonia", "formula": "H3N", "smiles": "N", "spin": "singlet"}, {"species": "RhI2(NH2)", "name": "amidodiiodorhodium", "formula": "H2I2NRh", "spin": "singlet", "spins_tried": ["singlet", "triplet", "quintet"], "electronic_energies_of_other_low_spins_over_this_one_kJ_per_mol": {"triplet": {"ωB97M-V": 17.1, "PBE0-D3(BJ)": 17.7, "r²SCAN-D4": 15.6, "ωB97M(2)": 28.0}}, "starts_relaxed": {"by the learned potential": 78, "by DFT, until clearly higher": 17}, "in_PBE0-D3(BJ)": {"bonds_to_the_centre": [{"ligand": "I", "count": 2, "distances_Å": {"Rh–I": 2.48}, "bond_order": 0.87, "relaxed_force_constant_N_per_m": 188, "ligand's_intrinsic_charge_e": -0.22}, {"ligand": "NH2", "count": 1, "distances_Å": {"Rh–N": 1.777}, "bond_order": 1.12, "relaxed_force_constant_N_per_m": 494, "ligand's_intrinsic_charge_e": -0.03}], "angles_degrees": {"I–Rh–I": [120], "I–Rh–N": [120]}, "centre's_charge_e": {"intrinsic": 0.48, "Bader": 0.54}, "dipole_moment_D": 3.61, "highest_filled_level_eV": -6.66, "orbital_gap_eV": 2.97, "zero_point_energy_kJ_per_mol": 71.3, "entropy_at_298_K_J_per_mol_K": 371, "strongest_harmonic_infrared_bands_[cm⁻¹,km/mol]": [[280, 18], [503, 150], [784, 72], [3505, 109], [3637, 46]], "atoms_Å": "Rh 0.000 0.000 0.000; I 0.472 -1.337 2.034; I -2.335 0.581 -0.599; N 1.340 0.545 -1.032; H 1.685 -0.011 -1.805; H 1.807 1.432 -0.883"}}, {"species": "HI", "name": "hydrogen iodide", "formula": "HI", "smiles": "I", "spin": "singlet"}], "notes_on_the_results": {"doubts": ["In ωB97M-V the triplet of RhI2(NH2) is only 17 kJ/mol higher, which is too little to be sure of its spin."]}, "run_times": ["search over shapes, conformers and spins, with the learned potential OrbMol-v2, 4 runs (2 to 6 atoms): 10 to 65 s each on 4 vCPUs (AMD EPYC).", "PBE0-D3(BJ) relaxations and vibrations, in the DFT code, 4 runs (2 to 6 atoms): 7 to 13,596 s each on 4 vCPUs (AMD EPYC).", "single points in four functionals, with PBE0's charges and bond orders, in the DFT code, 7 runs (2 to 6 atoms): 8 to 969 s each on 4 vCPUs (AMD EPYC).", "PBE0 single points without and with spin–orbit coupling, in the DFT code, 5 runs (2 to 8 atoms): 3 to 67 s each on 4 vCPUs (AMD EPYC).", "CCSD(T) in a triple-zeta basis, and MP2 in a quadruple-zeta one, in the DFT code, 3 runs (4 to 8 atoms): 129 to 282 s each on 16 vCPUs (AMD EPYC).", "CCSD(T) in a triple-zeta basis, and MP2 in a quadruple-zeta one, in the DFT code, 2 runs (2 to 4 atoms): 3 s each on 4 vCPUs (AMD EPYC).", "search for the saddle point, with the learned potential OrbMol-v2 (8 atoms): 110 s on 4 vCPUs (AMD EPYC).", "PBE0-D3(BJ) saddle search and vibrations, in the DFT code (8 atoms): 1,428 s on 8 vCPUs (AMD EPYC).", "single points in four functionals, with PBE0's charges and bond orders, in the DFT code (8 atoms): 970 s on 8 vCPUs (AMD EPYC)."]}